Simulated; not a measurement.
{"formula": "In3(BF4)F2", "space_group": "Cmcm", "property": "relaxed structure and formation energy", "method": {"name": "r²SCAN+rVV10", "program": "dft", "known_error": "On layered crystals in our tests, it missed measured formation enthalpies by 0.08 eV per atom and volumes by 1.9% on average; but in 131 F-rich crystals, r²SCAN+rVV10, mostly without a U, made every volume smaller than the measured one, by 6% on average. Its competing phases and elements may have used one too. Put on one zero, their energies agreed within 0.13 meV per atom in nine of ten, but about one magnetic run in fifty ended in another state."}, "notes": ["The hull is built from a list of measured and predicted phases of these elements, in the same method. Most of those were relaxed by a learned potential and then loosely by DFT, which in a few left the potential's cell as it was.", "A label such as In1 counts that element's sites, in the structure's order.", "The formation energy is relative to fcc In, α-rhombohedral B and F₂ molecules.", "Our list of phases has no other structure of this formula, so none was compared.", "The gap of a halide in r²SCAN+rVV10 is typically 25 to 35% too narrow, by our tests."], "values": {"formation_energy_eV_per_atom": -2.327, "energy_above_hull_meV_per_atom": 74, "cohesive_energy_eV_per_atom": 4.28, "band_gap_eV": 2.15, "gap_is_direct": false, "least_direct_gap_eV": 2.57, "density_g_per_cm3": 4.19, "volume_Å3_per_atom": 18.62, "magnetic_order": "none", "dimensions_of_bonding": 2, "is_polar": false, "nearest_neighbours_Å": {"B–F": 1.39, "In–F": 2.42}, "neighbours": {"In1": "4 F at 2.42 Å [InF₄, all to one side, with angles of 68, 71 and 107°]", "In2": "4 F (2 at 2.46 and 2 at 2.75 Å) [InF₄, all to one side, with angles of 69, 74, 77 and 117°; 3 more F at 3.13 to 3.15 Å]", "B": "4 F (2 at 1.39 and 2 at 1.41 Å)", "F1": "4 In (2 at 2.42 and 2 at 2.46 Å)", "F2": "1 B at 1.41 Å and 2 In at 2.75 Å", "F3": "1 B at 1.39 Å"}, "shortest_distances_of_other_pairs_Å": {"In–In": 3.57}, "lowest_mixture_of_other_formulas": [{"formula": "InBF4", "space_group": "Pnma", "share_of_atoms": 0.6, "formation_energy_eV_per_atom": -2.739, "structure_is_from": "the Materials Project"}, {"formula": "InF3", "space_group": "Pnma", "share_of_atoms": 0.267, "formation_energy_eV_per_atom": -2.841, "structure_is_by_analogy": true}, {"formula": "In", "share_of_atoms": 0.133}], "energy_above_that_mixture_meV_per_atom": 74}, "structure": {"cell": {"a": 8.634, "b": 15.409, "c": 5.598}, "sites": [["In", "4c", 0, 0.0933, 0.25], ["In", "8g", 0.2529, 0.8801, 0.25], ["B", "4c", 0, 0.6374, 0.25], ["F", "8e", 0.1577, 0, 0], ["F", "8f", 0, 0.4159, 0.5444], ["F", "8g", 0.1334, 0.688, 0.25]], "relaxed_in": "r²SCAN+rVV10", "before_relaxation": {"source": "a calculated one from the Alexandria database", "space_group": "Cmcm", "cell": {"a": 8.522, "b": 16.571, "c": 5.785}, "sites": [["In", "4c", 0, 0.0881, 0.25], ["In", "8g", 0.2443, 0.8847, 0.25], ["B", "4c", 0, 0.6452, 0.25], ["F", "8e", 0.1632, 0, 0], ["F", "8f", 0, 0.4054, 0.5487], ["F", "8g", 0.1365, 0.693, 0.25]]}}, "notes_on_the_results": {"notes": ["DFT reaches this structure both by itself and after a learned potential has taken the relaxation's first steps. No distortion of lower symmetry was looked for, except any that an order of spins or orbitals brings, so the crystal may be unstable against one.", "Through its 4 F, In1 shares edges with 4 In, and corners with 4 In (In–F–In 94°). Through its 4 F, In2 shares edges with 2 In, and corners with 4 In (In–F–In 94 to 141°) and 2 B. Through its 4 F, B shares corners with 4 In.", "The strongest bonds, judged by their lengths, form layers, and the shortest contact between those is In–F at 3.13 Å.", "The InF₃ in the mixture lies 9 meV per atom below a measured form, which is in space group R-3c (COD 1535574).", "No moments survive from a start with parallel spins.", "The band gap is indirect, from a point near k = (0.33, 1, 0) to a point near k = (0, 0, 0.28). The least direct gap lies at a point near k = (0, 0, 0.22). Here k is in the reciprocal axes of the conventional cell."]}, "run_times": {"relaxation_and_ground_state": ["The learned potential PET-MAD, first guess at the structure, which DFT may not use (20 atoms): 18 s on 4 vCPUs (AMD EPYC).", "r²SCAN+rVV10 single point, 2 runs (20 atoms, 24 k-points, spin-polarised): 25 to 26 s each on 4 vCPUs (Intel Xeon).", "r²SCAN+rVV10 relaxation, 3 runs (20 atoms): from 9 s (16 k-points, 6 steps) to 15 s (24 k-points, 11 steps) on 16 vCPUs (AMD EPYC), summing to 33 s.", "r²SCAN+rVV10 relaxation (20 atoms, 16 k-points, 7 steps): 22 s on 4 vCPUs (AMD EPYC).", "r²SCAN+rVV10 single point with band energies, 3 runs (20 atoms, 24 k-points): from 6 s (bands at 17 k-points) to 9 s (bands at 47 k-points) on 16 vCPUs (AMD EPYC), summing to 22 s.", "Together these used 21 vCPU-minutes."]}}